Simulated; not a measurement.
{"formula": "Hf3Cu4Sn4", "space_group": "I-42m", "property": "band gap", "method": {"name": "HSE06, without phonons or spin–orbit coupling, but for the values that name the coupling", "program": "dft", "known_error": "In our tests HSE06 closed several narrow gaps, of up to 0.3 eV, and an optical one of 0.75 eV. A zero can also be false where the real crystal has a lower symmetry."}, "notes": ["The remaining notes are on the crystal's structure and ground state.", "r²SCAN puts grey tin, the reference for Sn, about 0.1 eV per atom too far below white tin, the metal (against the real difference in Mehl et al., arXiv:2010.07168). So a metal's formation energy can be about 0.1 eV too high for each Sn atom, as our fit to measured intermetallics also finds, with a wide scatter. That changes its energy above the hull only where elemental Sn is a competing phase."], "caution": "The crystal's structure or ground state is in some doubt; see the notes after the results.", "values": {"band_gap_eV": 0.0, "band_gap_with_spin_orbit_eV": 0.0}, "structure": {"cell": {"a": 6.121, "c": 12.21}, "sites": [["Hf", "2a", 0, 0, 0], ["Hf", "4d", 0, 0.5, 0.25], ["Cu", "8i", 0.2455, 0.2455, 0.1256], ["Sn", "4c", 0, 0.5, 0], ["Sn", "4e", 0, 0, 0.2598]], "relaxed_in": "r²SCAN", "starting_structure": "a calculated one from the Open Quantum Materials Database"}, "ground_state": {"method": "r²SCAN", "program": "dft", "energy_above_hull_meV_per_atom": 4, "band_gap_eV": 0.0, "band_gap_with_spin_orbit_eV": 0.0, "magnetic_order": "none"}, "notes_on_the_results": {"notes": ["The valence and conduction bands overlap, by at least 0.09 eV.", "When HSE06 is made self-consistent with spin–orbit coupling, any gap is still under 0.05 eV.", "The remaining notes are on the crystal's structure and ground state.", "The ground state's bands, in r²SCAN, touch or overlap only slightly, and that functional can close a real gap."]}, "run_times": {"this_property": ["HSE06 single point with band energies (11 atoms, 75 k-points, bands at 10 k-points): 80 s on 16 vCPUs (Intel Xeon).", "HSE06+SOC single point with band energies (11 atoms, 75 k-points, bands at 4 k-points): 5.7 min on 32 vCPUs (Intel Xeon).", "Together these used 3.4 vCPU-hours."]}}